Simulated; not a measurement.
{"formula": "Zn2SnGeN4", "space_group": "Pmn2_1", "property": "surface energy and band edges", "of": {"face": "(1 1 0)", "termination": "GeN, with ZnN at 0.36 Å beneath it as cut"}, "method": {"name": "r²SCAN on a slab, with HSE06 for the band edges that are marked so", "program": "dft", "known_error": "In our tests on ten faces, ionisation energies were on average 0.4 eV off in HSE06 and 0.8 in r²SCAN, and up to 1.1 and 1.7 too low (MgO), and seven faces' affinities 0.3 and 0.4 eV off on average, and up to 0.9 and 1.2; the surface energy is untested."}, "notes": ["The cut breaks 8.7 Zn–N (2.03 Å) and 4.3 Ge–N (1.87 Å) bonds per nm², for the two new faces together.", "The slab is bare and stoichiometric. A learned potential (PET-OMat) chose its cut and starting positions, from which r²SCAN relaxed it, with its middle held. A reconstruction may have been missed.", "The values leave out spin–orbit coupling."], "structure": {"cell": {"a": 6.487, "b": 5.702, "c": 5.335}, "sites": [["Zn", "4b", 0.2492, 0.166, 0], ["Sn", "2a", 0, 0.3411, 0.5004], ["Ge", "2a", 0, 0.672, 0.0017], ["N", "2a", 0, 0.3608, 0.8885], ["N", "2a", 0, 0.6741, 0.3506], ["N", "4b", 0.2339, 0.8284, 0.8833]], "relaxed_in": "r²SCAN", "starting_structure": "a calculated one from the Alexandria database", "slab": {"atoms": 80, "thickness_A": 21.4, "surface_cell": {"a": 5.33, "b": 8.64, "gamma": 90.0}}}, "values": {"surface_energy_J_per_m2": 1.61, "ionisation_energy_eV": 5.64, "electron_affinity_eV": 4.61, "ionisation_energy_hse06_eV": 6.14, "electron_affinity_hse06_eV": 4.21, "gap_at_face_eV": 1.03, "tensile_surface_stress_averaged_over_directions_N_per_m": -0.9, "outer_atoms_move_out_from_slab_middle_A": {"Ge": -0.31, "N": 0.0}}, "ground_state": {"method": "r²SCAN", "program": "dft", "energy_above_hull_meV_per_atom": 11, "magnetic_order": "none"}, "notes_on_the_results": {"notes": ["Another cut of this face gives 1.65 J/m².", "The remaining notes are on the crystal's structure and ground state.", "At its size, the gap in r²SCAN is typically 20 to 40% too narrow, by our tests, and can be under half the real one."]}, "run_times": {"this_property": ["The learned potential PET-OMat, first guess at the structure, which DFT may not use (16 atoms): 11 s on 4 vCPUs (AMD EPYC).", "The learned potential PET-OMat, screening and relaxations of candidate slabs, 3 runs (at most 128 atoms): from 87 s (1 face) to 7.8 min (13 faces) on 16 vCPUs, summing to 11 min.", "r²SCAN relaxation in a fixed cell, 8 runs (cell with vacuum): from 16 s (32 atoms, 9 k-points, 4 steps) to 2.0 min (96 atoms, 10 k-points, 5 steps) on 16 vCPUs (AMD EPYC), summing to 5.8 min.", "r²SCAN single point, 8 runs: from 14 s (16 atoms, 72 k-points) to 48 s (48 atoms, 6 k-points, cell with vacuum) on 4 vCPUs (AMD EPYC), summing to 4.3 min.", "r²SCAN single point, 8 runs (cell with vacuum): from 25 s (48 atoms, 12 k-points) to 89 s (96 atoms, 12 k-points) on 16 vCPUs (AMD EPYC), summing to 6.8 min.", "r²SCAN single point with band energies, 4 runs (cell with vacuum): from 48 s (48 atoms, 16 k-points, bands at 22 k-points) to 2.9 min (80 atoms, 24 k-points, bands at 22 k-points) on 16 vCPUs (AMD EPYC), summing to 8.6 min.", "r²SCAN single point with band energies, 2 runs (16 atoms, bands at 1 k-point): 11 s (36 k-points) and 18 s (5×5×5 k-mesh) on 4 vCPUs (AMD EPYC).", "HSE06 single point with band energies (16 atoms, 5×5×5 k-mesh, bands at 1 k-point): 54 s on 16 vCPUs (AMD EPYC).", "HSE06 single point, 4 runs (6 k-points, cell with vacuum): from 4.5 min (32 atoms) to 3.4 h (64 atoms) on 16 vCPUs (AMD EPYC), summing to 3.9 h.", "Together these used 71 vCPU-hours.", "These runs were for 4 cuts of its faces together."]}}